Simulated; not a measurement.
{"formula": "BaIn2O4", "space_group": "P2_1/m", "property": "lattice thermal conductivity", "of": {"temperature_K": 300}, "method": {"name": "the phonons' Boltzmann equation with three-phonon, four-phonon and isotope scattering, and wave-like tunnelling between branches, on forces from r²SCAN", "program": "The DFT code, phono3py 4.13 and FourPhonon 1.3, with our own scripts for the force constants", "known_error": "In our test of r²SCAN near 300 K on 44 crystals that are bonded in three dimensions, it lay typically 13% above single crystals' measured values and 50% above polycrystals', and one in ten was off by a factor of 2."}, "notes": ["The crystal is taken as perfectly ordered, and any mixing of its elements on one kind of site, as in a solid solution, would usually lower the conductivity, and greatly if their masses differ widely.", "The conductivity is a mean over directions, for the perfect lattice as it is at 0 K, whether or not that survives to this temperature.", "The force constants were fitted to the forces in 100 randomly displaced supercells, with Born charges found by perturbation theory with r²SCAN.", "The strongest bonds set the cubic forces' share, which says little of a loosely held atom.", "The carriers' medians are weighted by the heat that each mode carries, and that of the free path needn't be the product of the other two. These medians follow whichever modes still carry the heat, so more scattering can raise them.", "Branches are counted from the lowest at each wavevector.", "The phonons' mesh has 539 wavevectors, and a listed mode's share of the heat is that of all its equivalent wavevectors together. The modes nearest Γ also stand for the longer waves that the mesh misses, so their shares, and those of the lowest frequencies, depend on the mesh.", "Tunnelling between branches is in the conductivity, and is left out of the shares of the heat and of the medians.", "The grains' walls are taken to scatter every phonon. The values by axis within one grain have the bulk crystal's tunnelling.", "An element's sites are numbered in the order in which the structure lists them.", "Wavevectors q are in the reciprocal axes of the conventional cell.", "The remaining notes are on the crystal's structure and ground state.", "The gap in r²SCAN is typically 20 to 30% too narrow, by our tests."], "structure": {"cell": {"a": 6.379, "b": 4.352, "c": 8.09, "beta": 101.19}, "sites": [["Ba", "2e", 0.2315, 0.25, 0.4267], ["In", "2e", 0.3457, 0.25, 0.8684], ["In", "2e", 0.8442, 0.25, 0.8883], ["O", "2e", 0.0396, 0.25, 0.6946], ["O", "2e", 0.1454, 0.25, 0.0702], ["O", "2e", 0.5593, 0.25, 0.6895], ["O", "2e", 0.6376, 0.25, 0.0693]], "relaxed_in": "r²SCAN", "starting_structure": "a calculated one from the Open Quantum Materials Database"}, "values": {"conductivity_W_per_m_K": 6.0, "conductivity_by_axis_W_per_m_K": {"a": 7.4, "b": 6.3, "c": 4.2}, "principal_conductivities_W_per_m_K": [4.1, 6.3, 7.4], "isotopically_pure_conductivity_W_per_m_K": 6.0, "conductivity_in_100_nm_grains_W_per_m_K": 4.0, "conductivity_by_axis_within_one_100_nm_grain_W_per_m_K": {"a": 5.4, "b": 4.4, "c": 2.4}, "frequency_below_which_heat_is_carried_in_100_nm_grains_cm-1": {"50%": 77, "90%": 210}, "percent_of_heat_by_the_lowest_three_branches_in_100_nm_grains": 49, "lattice_thermal_diffusivity_mm2_per_s": 2.7, "isochoric_heat_capacity_MJ_per_m3_K": 2.2, "heat_carriers": {"median_free_path_nm": 33, "median_speed_km_per_s": 2.4, "median_lifetime_ps": 12, "percent_of_heat_capacity_that_carries_half_the_heat": 1.3}, "frequency_below_which_heat_is_carried_cm-1": {"50%": 55, "90%": 179}, "percent_of_heat_by_frequency_cm-1": {"0 to 25": 15, "25 to 50": 29, "50 to 75": 19, "75 to 100": 11, "100 to 125": 8, "125 to 150": 5, "150 to 175": 3, "175 to 200": 2, "200 to 225": 3, "225 to 250": 1, "over 250": 5}, "percent_of_heat_by_branch": {"1": 22, "2": 23, "3": 18, "4": 6, "5": 3, "6": 2, "7 to 42": 25}, "modes_that_carry_the_most_heat": [{"branch": 3, "at": "q = (0, 0, 1/7)", "equivalent_wavevectors": 2, "frequency_cm-1": 32, "speed_km_per_s": 5.2, "lifetime_ps": 63, "percent_of_heat": 3.2}, {"branch": 1, "at": "q = (0, 0, 1/7)", "equivalent_wavevectors": 2, "frequency_cm-1": 12, "speed_km_per_s": 2.0, "lifetime_ps": 340, "percent_of_heat": 2.5}, {"branch": 3, "at": "q = (0, 1/11, 1/7)", "equivalent_wavevectors": 4, "frequency_cm-1": 44, "speed_km_per_s": 4.7, "lifetime_ps": 29, "percent_of_heat": 2.3}, {"branch": 1, "at": "q = (0, 1/11, 0)", "equivalent_wavevectors": 2, "frequency_cm-1": 16, "speed_km_per_s": 2.4, "lifetime_ps": 160, "percent_of_heat": 2.2}, {"branch": 3, "at": "q = (1/7, 0, 0)", "equivalent_wavevectors": 2, "frequency_cm-1": 43, "speed_km_per_s": 5.1, "lifetime_ps": 31, "percent_of_heat": 2.0}, {"branch": 2, "at": "q = (0, 1/11, 0)", "equivalent_wavevectors": 2, "frequency_cm-1": 19, "speed_km_per_s": 2.7, "lifetime_ps": 120, "percent_of_heat": 2.0}, {"branch": 2, "at": "q = (1/7, 0, 0)", "equivalent_wavevectors": 2, "frequency_cm-1": 21, "speed_km_per_s": 2.8, "lifetime_ps": 91, "percent_of_heat": 1.7}, {"branch": 3, "at": "q = (1/7, 1/11, 0)", "equivalent_wavevectors": 4, "frequency_cm-1": 53, "speed_km_per_s": 4.5, "lifetime_ps": 19, "percent_of_heat": 1.5}], "heat_capacity_weighted_anharmonic_linewidth_percent_of_frequency": 2.1, "cubic_forces_at_classical_thermal_displacements_percent_of_harmonic": 16, "four_phonon_percent_of_heat_carrying_phonons_scattering": 5, "tunnelling_percent_of_conductivity": 5}, "ground_state": {"method": "r²SCAN", "program": "dft", "energy_above_hull_meV_per_atom": 0, "magnetic_order": "none"}, "notes_on_the_results": {"notes": ["The direction of the lowest principal value lies along the normal to a and b.", "The conductivity would be 6% higher without four-phonon scattering, and unchanged in the relaxation-time approximation.", "Our own correction for the longest sound waves, which phono3py's mesh samples poorly, gives 12% of the conductivity.", "Tunnelling isn't calculated again for the mean values without four-phonon scattering, with one isotope of each element and in grains, but is held at 0.28 W/(m K).", "By the fitted force constants, the lowest optical mode at Γ is 62 cm⁻¹, moving the atoms mostly along a, with 67% of its kinetic energy on Ba and 28% on In (16% on In2 and 12% on In1); and the lowest mode of the waves that double the cell, at q = (0, 0, 1/2), is 32 cm⁻¹, moving the atoms mostly along b, with 69% of its kinetic energy on In (41% on In1 and 29% on In2), 16% on O and 14% on Ba. Under 40 cm⁻¹ the fit can be off by tens of cm⁻¹, and can hide a weak instability.", "A separate calculation of its harmonic spectrum, by frozen waves, found no imaginary mode at its own wavevectors."]}, "run_times": {"this_property": ["Drawing of randomly displaced supercells: 2 s on 4 vCPUs (AMD EPYC).", "r²SCAN single point, 64 runs: from 7 s (70 atoms, 4 k-points) to 22 s (70 atoms, 2×2×2 k-mesh) on 16 vCPUs (AMD EPYC), summing to 14 min.", "r²SCAN single point, 40 runs: from 13 s (42 atoms, 6 k-points) to 27 s (70 atoms, 3 k-points) on 4 vCPUs (AMD EPYC), summing to 14 min.", "r²SCAN DFPT permittivity and Born charges with their ground state (14 atoms, 72 k-points, further k-points of its own for the field's response): 19 s on 16 vCPUs (AMD EPYC).", "phono3py and FourPhonon, phonon Boltzmann transport with three-phonon scattering and randomly sampled four-phonon processes, after a fit of force constants to given forces (14 atoms, 539 three-phonon q-points): 5.6 min on 16 vCPUs (AMD EPYC).", "Together these used 6.2 vCPU-hours."]}}